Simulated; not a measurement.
{"material": "amorphous SiO₂/largely crystalline HfO₂ with an oxide layer of 75% Lu and 25% W", "family": "dipole layers between amorphous silica and largely crystalline hafnia", "design": {"dopant": "W", "codopant": "Lu", "share": 75}, "added_cations_1e14_per_cm2": {"Lu": 5.44, "W": 1.81}, "method": "Learned potentials made this structure. NEP89 quenched the two films, and PET-MAD relaxed them, and then, with every mass set to 25 u, melted the middle of the stack at 5000 K, held it at 3200 K for 4.5 ps, cooled it to 1400 K in 9 ps and then to 100 K, and relaxed it. r²SCAN at 500 eV (PAW, Γ point, dipole correction) then relaxed it for up to 12 steps, towards 0.12 eV/Å. Atoms tagged 0 stayed where the potentials put them, and those tagged 2 moved as one body. The undoped stacks' and crystalline oxides' values were calculated beforehand in the DFT code, with the same PAW files. A threshold shift is the vacuum step of a blank, which is the same stack with a layer of HfO₂, less this stack's.", "check_against_measurements": "This method missed its check: for six elements, differences between mean shifts were 0.32 V off, where 0.25 was allowed and predicting no change gives 0.44. That supports a large change's direction, and not its size. The other quantities are unchecked. No measured shift was compared for Lu. No measured shift was compared for W.", "limits": "There is no silicon channel, gate metal or fixed charge, and the layer was put at the interface by hand. The potentials have no explicit long-range electrostatics. PET-MAD's energies favour large dipoles more than r²SCAN's do, so it probably exaggerates differences between layers. The slab's free faces can set its gap. The melt's height is fixed by an assumed volume for each oxide, which the added thickness mostly repeats.", "note": "This is one small glass. Its step scatters from glass to glass by 0.6 to 1.2 V, depending on the layer, so only the mean of many is a prediction. A state's shares are as the DFT code divides it among the atoms, and another division would give other shares.", "zero_of_the_shifts": "The blank only adds HfO₂ to HfO₂, which should shift nothing, yet its vacuum step lies 0.26 ± 0.05 V from that of the stack with no layer, for an unknown cause. So the zero of these shifts is unsure by about that much, and those from the blank were mostly more negative than the measured ones. This layer's mean shift is negative from the blank and positive from the stack with no layer, so the calculation doesn't show which way it moves a threshold.", "threshold_shift_of_all_cells_V": {"mean": -0.104, "standard_error": 0.07, "cells": 127, "mean_from_the_stack_with_no_layer": 0.164}, "r2SCAN": {"vacuum_step_hafnia_less_silica_eV": -0.236, "slab_gap_eV": 3.016, "highest_filled_state_shares": {"O": 0.95, "Si": 0.0, "Hf": 0.04, "Lu": 0.0, "W": 0.0}, "lowest_empty_state_shares": {"O": 0.4, "Si": 0.0, "Hf": 0.03, "Lu": 0.02, "W": 0.54}, "threshold_shift_V": -0.762, "largest_force_left_eV_per_angstrom": 0.09, "dopants": {"Lu": {"effective_coordination_number": 4.91, "oxygen_bond_angstrom": 2.186, "share_of_its_oxygens_on_Si": 0.4, "share_of_its_oxygens_on_Hf": 0.4}, "W": {"effective_coordination_number": 4.53, "oxygen_bond_angstrom": 1.836, "share_of_its_oxygens_on_Si": 0.0, "share_of_its_oxygens_on_Hf": 0.5}}, "Si_O_Si_bridges": 43, "oxygens_on_one_Si": 10, "O_O_bonds": 0}, "structure_from_the_learned_potentials": {"cell_angstrom": [10.5, 10.5, 30.0], "elements": "O O Si Si Si Si O Si O O O Si O O O O O O O O Si Si Si Si O O O O O O O Si O O O O O O Si O Si O O O Si Si Si Si O O Si Si Si O O O Si O O O O O O Si Si Si O O O O O O Hf O O O Hf O Hf O O Hf Hf O Hf O O O O Hf O Hf Hf O O O O O O O O O O O O O O O O Hf O O Hf Hf O Hf O O O O Hf Hf Hf O Hf Hf Hf Hf O O O O O O Hf O O O O Hf Hf O O Hf O Lu Lu O O O O O O O O Lu Lu O O W O O O Lu Lu W O", "tags": "01000011111001110101001001000010001001101101101111101111101100010011000011211122222122212221112211222121211111121222211212121221121122211211212111111111111111111111111", "positions_angstrom": [[1.488, 1.186, 7.267], [0.319, 1.171, 12.153], [5.208, 3.607, 6.611], [2.001, 6.512, 8.832], [0.108, 1.765, 7.961], [2.524, 10.424, 7.041], [7.738, 7.473, 16.354], [9.071, 4.638, 13.577], [2.604, 2.776, 12.51], [8.624, 1.477, 13.667], [8.766, 2.537, 11.266], [10.142, 4.735, 8.261], [2.964, 9.984, 8.56], [9.174, 10.196, 10.819], [4.606, 9.374, 10.318], [4.838, 1.911, 13.333], [0.076, 7.246, 5.467], [9.891, 7.937, 9.812], [6.92, 10.474, 6.48], [2.116, 1.68, 16.186], [5.449, 0.636, 6.813], [6.545, 5.991, 6.753], [4.952, 3.33, 14.234], [3.738, 6.014, 6.476], [5.057, 3.62, 8.227], [6.79, 3.908, 10.173], [7.717, 6.801, 5.997], [5.443, 2.107, 6.134], [2.614, 6.814, 5.643], [1.752, 9.341, 6.109], [2.009, 7.246, 10.301], [5.653, 4.68, 9.291], [9.348, 0.839, 7.452], [1.266, 7.563, 7.836], [7.463, 8.084, 10.806], [9.539, 5.99, 7.441], [3.376, 6.123, 8.061], [3.24, 5.842, 12.596], [9.751, 7.5, 13.54], [9.103, 8.836, 6.582], [3.552, 1.527, 12.176], [0.304, 1.453, 9.544], [10.342, 3.314, 7.481], [8.348, 4.927, 12.121], [8.27, 3.994, 10.765], [9.23, 7.217, 6.397], [9.601, 2.121, 12.602], [6.864, 7.936, 12.292], [4.644, 5.15, 10.476], [9.219, 4.506, 9.569], [0.145, 0.395, 10.76], [4.172, 0.146, 9.438], [4.716, 5.454, 12.098], [8.133, 7.595, 13.236], [6.028, 9.214, 12.76], [0.262, 7.642, 12.256], [0.678, 8.099, 10.778], [7.96, 9.428, 8.677], [9.643, 9.482, 17.766], [3.826, 1.371, 10.537], [6.523, 4.466, 6.185], [3.907, 4.44, 6.048], [3.986, 0.092, 6.294], [8.579, 8.907, 10.03], [1.427, 7.761, 6.219], [8.323, 10.082, 7.25], [5.625, 6.844, 12.168], [5.465, 4.366, 13.066], [5.176, 6.732, 6.286], [1.083, 5.178, 8.872], [6.45, 5.825, 8.403], [5.37, 0.556, 8.433], [7.359, 0.978, 19.675], [0.367, 3.591, 18.994], [7.386, 4.331, 22.71], [10.099, 8.599, 14.615], [5.802, 3.236, 17.785], [9.129, 5.172, 20.866], [7.387, 8.112, 24.089], [0.391, 6.866, 22.508], [3.886, 4.337, 22.72], [5.637, 5.448, 22.994], [3.884, 8.115, 24.095], [0.525, 7.833, 19.894], [5.637, 0.204, 23.002], [0.386, 4.336, 22.72], [9.136, 1.566, 24.482], [5.704, 5.143, 20.89], [2.135, 1.571, 24.489], [3.886, 2.867, 24.113], [5.636, 1.568, 24.48], [0.273, 5.529, 19.684], [2.225, 7.969, 18.91], [3.127, 3.146, 20.325], [2.136, 9.264, 24.526], [2.136, 4.016, 24.533], [9.432, 0.079, 20.496], [6.035, 2.618, 19.888], [9.133, 4.012, 24.531], [0.389, 9.59, 22.71], [3.879, 1.618, 22.526], [7.278, 9.417, 19.382], [2.135, 6.821, 24.473], [8.735, 2.424, 20.234], [7.385, 1.614, 22.524], [7.094, 0.125, 15.332], [6.29, 5.121, 16.663], [7.4, 4.493, 18.623], [3.763, 7.095, 19.76], [3.818, 5.009, 20.164], [8.93, 6.67, 18.648], [3.874, 6.866, 22.509], [7.857, 2.015, 15.434], [0.388, 8.114, 24.094], [5.638, 9.259, 24.521], [2.136, 0.209, 23.007], [7.386, 9.586, 22.703], [1.133, 1.123, 18.524], [4.042, 8.336, 14.179], [3.884, 9.591, 22.71], [2.9, 0.419, 17.424], [0.386, 2.866, 24.114], [3.862, 1.38, 20.321], [9.137, 6.816, 24.461], [9.23, 8.723, 19.398], [9.136, 5.447, 22.993], [2.136, 5.454, 22.998], [7.476, 4.023, 20.55], [5.592, 0.231, 20.806], [5.639, 4.013, 24.532], [5.826, 2.76, 15.532], [2.049, 0.644, 20.9], [5.634, 6.819, 24.46], [0.388, 1.618, 22.527], [7.386, 2.864, 24.11], [6.148, 7.141, 18.636], [1.644, 6.144, 18.195], [9.135, 9.257, 24.519], [9.559, 1.709, 16.336], [0.316, 1.669, 20.274], [9.138, 0.203, 23.003], [9.98, 5.926, 13.977], [7.384, 6.86, 22.506], [0.618, 2.618, 17.05], [4.2, 4.473, 18.248], [3.888, 8.514, 11.983], [2.86, 5.187, 16.677], [1.904, 5.423, 20.835], [3.998, 9.969, 16.026], [7.184, 1.694, 17.757], [4.078, 7.162, 16.863], [4.279, 1.648, 18.229], [2.131, 6.756, 15.164], [1.145, 4.178, 15.921], [3.664, 4.031, 14.911], [1.912, 4.403, 13.679], [8.71, 9.329, 15.941], [8.205, 3.973, 14.725], [1.967, 8.933, 17.053], [7.286, 6.292, 17.637], [1.202, 9.644, 10.768], [3.409, 0.0, 12.744], [3.557, 9.678, 19.151], [5.275, 8.646, 19.994], [5.203, 10.398, 14.308], [3.145, 8.123, 15.742], [10.285, 3.531, 13.179]]}, "structure_after_r2SCAN": {"cell_angstrom": [10.5, 10.5, 30.0], "elements": "O O Si Si Si Si O Si O O O Si O O O O O O O O Si Si Si Si O O O O O O O Si O O O O O O Si O Si O O O Si Si Si Si O O Si Si Si O O O Si O O O O O O Si Si Si O O O O O O Hf O O O Hf O Hf O O Hf Hf O Hf O O O O Hf O Hf Hf O O O O O O O O O O O O O O O O Hf O O Hf Hf O Hf O O O O Hf Hf Hf O Hf Hf Hf Hf O O O O O O Hf O O O O Hf Hf O O Hf O Lu Lu O O O O O O O O Lu Lu O O W O O O Lu Lu W O", "tags": "01000011111001110101001001000010001001101101101111101111101100010011000011211122222122212221112211222121211111121222211212121221121122211211212111111111111111111111111", "positions_angstrom": [[1.488, 1.186, 7.267], [0.29, 1.209, 12.17], [5.208, 3.607, 6.611], [2.001, 6.512, 8.832], [0.108, 1.765, 7.961], [2.524, 10.424, 7.041], [7.492, 7.744, 15.981], [8.985, 4.714, 13.472], [2.512, 2.925, 12.328], [8.849, 1.402, 13.966], [8.639, 2.54, 11.477], [10.142, 4.735, 8.261], [2.964, 9.984, 8.56], [9.158, 10.188, 10.845], [4.6, 9.393, 10.332], [4.744, 2.126, 13.196], [0.076, 7.246, 5.467], [9.903, 7.974, 9.735], [6.92, 10.474, 6.48], [1.751, 2.072, 15.863], [5.449, 0.636, 6.813], [6.545, 5.991, 6.753], [4.865, 3.542, 14.111], [3.738, 6.014, 6.476], [5.057, 3.62, 8.227], [6.77, 3.878, 10.168], [7.717, 6.801, 5.997], [5.443, 2.107, 6.134], [2.614, 6.814, 5.643], [1.752, 9.341, 6.109], [2.017, 7.289, 10.263], [5.653, 4.68, 9.291], [9.348, 0.839, 7.452], [1.266, 7.563, 7.836], [7.47, 8.065, 10.756], [9.539, 5.99, 7.441], [3.376, 6.123, 8.061], [3.21, 6.038, 12.492], [9.752, 7.548, 13.452], [9.103, 8.836, 6.582], [3.475, 1.676, 12.06], [0.266, 1.458, 9.553], [10.342, 3.314, 7.481], [8.392, 5.052, 11.981], [8.252, 3.962, 10.769], [9.23, 7.217, 6.397], [9.591, 2.116, 12.755], [6.847, 8.082, 12.239], [4.657, 5.253, 10.431], [9.224, 4.386, 9.55], [0.114, 0.422, 10.791], [4.172, 0.146, 9.438], [4.693, 5.633, 12.03], [8.131, 7.767, 13.192], [6.12, 9.421, 12.68], [0.24, 7.535, 12.146], [0.67, 8.115, 10.722], [7.96, 9.428, 8.677], [9.279, 9.938, 17.267], [3.807, 1.434, 10.443], [6.523, 4.466, 6.185], [3.907, 4.44, 6.048], [3.986, 0.092, 6.294], [8.586, 8.912, 10.017], [1.427, 7.761, 6.219], [8.323, 10.082, 7.25], [5.582, 7.023, 12.146], [5.447, 4.553, 12.973], [5.176, 6.732, 6.286], [1.083, 5.178, 8.872], [6.45, 5.825, 8.403], [5.37, 0.556, 8.433], [7.126, 1.434, 19.52], [0.14, 4.105, 18.869], [7.094, 4.816, 22.45], [10.188, 8.706, 14.418], [5.514, 3.637, 17.597], [8.855, 5.697, 20.6], [7.095, 8.597, 23.829], [0.099, 7.35, 22.247], [3.594, 4.822, 22.459], [5.345, 5.932, 22.733], [3.593, 8.6, 23.834], [0.283, 8.337, 19.501], [5.345, 0.688, 22.741], [0.094, 4.821, 22.459], [8.844, 2.051, 24.221], [5.433, 5.617, 20.63], [1.843, 2.056, 24.229], [3.594, 3.352, 23.853], [5.345, 2.053, 24.219], [0.018, 6.078, 19.456], [2.042, 8.402, 18.6], [2.833, 3.593, 20.08], [1.845, 9.748, 24.266], [1.844, 4.5, 24.272], [9.205, 0.57, 20.089], [5.794, 3.094, 19.643], [8.841, 4.496, 24.271], [0.097, 10.075, 22.449], [3.587, 2.102, 22.266], [7.053, 9.874, 19.177], [1.843, 7.305, 24.212], [8.474, 2.922, 20.06], [7.093, 2.098, 22.264], [6.903, 0.401, 15.275], [5.884, 5.545, 16.432], [7.18, 4.939, 18.331], [3.536, 7.561, 19.556], [3.531, 5.468, 19.963], [8.664, 7.15, 18.333], [3.582, 7.351, 22.248], [7.687, 2.26, 15.514], [0.096, 8.598, 23.834], [5.346, 9.744, 24.261], [1.844, 0.694, 22.746], [7.094, 10.071, 22.442], [1.028, 1.684, 18.328], [4.125, 8.612, 14.136], [3.593, 10.075, 22.449], [2.612, 0.907, 17.12], [0.094, 3.351, 23.853], [3.537, 1.818, 20.055], [8.846, 7.301, 24.201], [8.983, 9.219, 18.956], [8.844, 5.932, 22.733], [1.844, 5.938, 22.738], [7.223, 4.529, 20.289], [5.305, 0.707, 20.547], [5.348, 4.498, 24.272], [5.693, 3.023, 15.428], [1.753, 1.077, 20.668], [5.343, 7.304, 24.199], [0.096, 2.103, 22.266], [7.094, 3.349, 23.849], [5.925, 7.639, 18.326], [1.476, 6.541, 17.946], [8.843, 9.741, 24.259], [9.309, 2.597, 16.5], [0.059, 2.183, 20.046], [8.846, 0.688, 22.742], [9.858, 5.994, 13.955], [7.093, 7.344, 22.245], [0.519, 3.231, 16.949], [3.962, 4.908, 18.078], [3.776, 8.596, 11.983], [2.846, 5.695, 16.436], [1.633, 5.936, 20.606], [3.741, 10.454, 15.731], [6.938, 2.076, 17.588], [3.774, 7.743, 16.833], [3.997, 2.134, 17.948], [2.037, 7.223, 14.902], [1.145, 4.676, 15.722], [3.571, 4.259, 14.755], [1.825, 4.54, 13.55], [8.533, 9.526, 15.401], [7.958, 4.046, 14.464], [1.69, 9.427, 16.762], [7.0, 6.685, 17.35], [1.178, 9.663, 10.794], [3.331, 0.157, 12.64], [3.31, 10.143, 18.854], [5.036, 9.114, 19.726], [5.154, 10.629, 14.14], [2.949, 8.616, 15.55], [10.225, 3.596, 13.208]]}, "run_times": ["melt and quench of 2 cells with the learned potential PET-MAD, 64 runs (167 atoms): 3,317 to 6,830 s each on 4 vCPUs (AMD EPYC).", "r²SCAN relaxation, 128 runs (167 atoms): 148 to 882 s each on 16 vCPUs (AMD EPYC, Intel Xeon).", "HSE06 single point, 4 runs (167 atoms): 535 to 853 s each on 16 vCPUs (AMD EPYC, Intel Xeon)."]}